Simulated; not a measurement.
{"material": "amorphous SiO₂/largely crystalline HfO₂ with an oxide layer of 50% Eu and 50% Lu, at 10.9×10¹⁴ cations/cm²", "family": "thinner and thicker dipole layers between amorphous silica and largely crystalline hafnia", "design": {"dopant": "Eu", "codopant": "Lu", "share": 50, "cations": 12}, "added_cations_1e14_per_cm2": {"Eu": 5.44, "Lu": 5.44}, "method": "Learned potentials made this structure. NEP89 quenched the two films, and PET-MAD relaxed them, and then, with every mass set to 25 u, melted the middle of the stack at 5000 K, held it at 3200 K for 4.5 ps, cooled it to 1400 K in 9 ps and then to 100 K, and relaxed it. r²SCAN in VASP at 420 eV (PAW, Γ point, dipole correction) then relaxed it for up to 12 steps, towards 0.12 eV/Å. Atoms tagged 0 stayed where the potentials put them, and those tagged 2 moved as one body. A threshold shift is the vacuum step of a blank, which is the same stack with a layer of HfO₂, less this stack's. The learned potential is poor for open 4f shells, so it melted Y in place of Eu, and only the DFT relaxation tells the two apart. There Eu is trivalent, with its 4f electrons held in the core, so their levels are left out of the gap. Our DFT code has no PAW file of Eu, Gd or Yb with 4f in the core, so VASP calculated these cells. The undoped ones are our DFT code's. The blank's layer has as many cations as this one. What HSE06 adds to the blank is taken from a blank with eight. No cell was tested for whether bonds still join the silica to the hafnia.", "check_against_measurements": "At this dose the method failed its check. With La, Al and Y, mean shifts from the blank were 0.37 V off, where predicting no shift gives 0.29, though the three came out in the measured order. From the stack with no layer, which wasn't the check's zero, they were 0.20 V off. The measured values were interpolated or scaled from other doses, and the other elements and quantities are unchecked at this one. No measured shift was compared for Eu. No measured shift was compared for Lu.", "limits": "There is no silicon channel, gate metal or fixed charge, and the layer was put at the interface by hand. The potentials have no explicit long-range electrostatics. PET-MAD's energies favour large dipoles more than r²SCAN's do, so it probably exaggerates differences between layers. The slab's free faces can set its gap. The melt's height is fixed by an assumed volume for each oxide, which the added thickness mostly repeats.", "note": "This is one small glass. Its step scatters from glass to glass by 0.6 to 1.2 V, depending on the layer, so only the mean of many is a prediction. A state's shares are of its weight inside VASP's PAW spheres, and another division would give other shares.", "zero_of_the_shifts": "The blank only adds HfO₂ to HfO₂, which should shift nothing, yet its vacuum step lies 0.41 ± 0.05 V from that of the stack with no layer, for an unknown cause. So the zero of these shifts is unsure by about that much, and those from the blank were mostly more negative than the measured ones.", "threshold_shift_of_all_cells_V": {"mean": -0.545, "standard_error": 0.083, "cells": 128, "mean_from_the_stack_with_no_layer": -0.135}, "r2SCAN": {"vacuum_step_hafnia_less_silica_eV": -0.367, "slab_gap_eV": 4.018, "highest_filled_state_shares": {"Si": 0.0, "O": 0.95, "Hf": 0.05, "Lu": 0.0, "Eu": 0.0}, "lowest_empty_state_shares": {"Si": 0.19, "O": 0.39, "Hf": 0.03, "Lu": 0.28, "Eu": 0.11}, "threshold_shift_V": -0.998, "largest_force_left_eV_per_angstrom": 0.513, "dopants": {"Eu": {"effective_coordination_number": 5.43, "oxygen_bond_angstrom": 2.313, "share_of_its_oxygens_on_Si": 0.55, "share_of_its_oxygens_on_Hf": 0.48}, "Lu": {"effective_coordination_number": 4.64, "oxygen_bond_angstrom": 2.157, "share_of_its_oxygens_on_Si": 0.62, "share_of_its_oxygens_on_Hf": 0.34}}, "Si_O_Si_bridges": 36, "oxygens_on_one_Si": 24, "O_O_bonds": 0}, "structure_from_the_learned_potentials": {"cell_angstrom": [10.5, 10.5, 31.0], "elements": "Si O O O O Si Si O O O Si O Si O O Si Si O Si Si O O O O O O O Si O O Si O O O O O O O Si O Si Si O O Si O Si O O O O Si O O O O Si O O O Si O O Si O O Si O O Si Si Si O O O O Hf O O Hf Hf O O O O O Hf O O O O O Hf O O O Hf O O O O O O Hf O O Hf Hf Hf O O O O O Hf O O Hf Hf Hf O O Hf O O Hf O O O O Hf Hf O O Hf O Hf O Hf Hf O Hf Hf O Lu O Eu O O Eu Lu O O Eu Lu Lu O O Eu O O Eu O O O O Lu O O Lu O O O Eu", "tags": "111110100100100011010101010011010011110010011010100100100001111001011011112111211211121112121122212211112122121221111112222221212122112222122222111111111111111111111111111111", "positions_angstrom": [[7.443, 9.714, 16.82], [5.484, 5.843, 15.949], [3.484, 9.323, 10.4], [9.302, 10.296, 12.09], [9.396, 5.097, 13.171], [1.683, 9.349, 6.154], [9.499, 6.11, 9.785], [3.358, 4.165, 8.749], [4.925, 0.256, 5.911], [7.935, 7.559, 13.297], [9.61, 0.079, 6.338], [5.833, 0.377, 8.378], [4.703, 3.311, 13.296], [0.012, 7.313, 9.03], [5.95, 8.423, 5.582], [5.747, 9.278, 8.648], [8.343, 3.115, 10.026], [4.026, 4.424, 14.246], [7.364, 8.308, 6.426], [6.229, 4.175, 11.686], [2.105, 6.207, 7.997], [1.592, 6.094, 13.946], [8.967, 1.576, 6.16], [8.041, 4.548, 15.681], [4.511, 8.769, 7.703], [5.812, 8.611, 10.161], [7.072, 8.589, 8.009], [4.584, 9.181, 6.108], [8.569, 2.141, 11.297], [4.225, 1.875, 13.707], [1.116, 0.447, 8.459], [4.588, 4.075, 11.767], [8.209, 4.13, 6.85], [3.106, 8.949, 5.431], [6.939, 5.586, 12.026], [3.763, 0.358, 16.231], [6.837, 3.7, 10.266], [6.476, 0.007, 15.803], [8.014, 2.541, 7.082], [8.266, 6.064, 8.75], [10.458, 10.493, 16.231], [0.682, 6.831, 7.625], [0.907, 7.991, 6.547], [2.445, 0.358, 12.269], [8.275, 1.049, 12.518], [1.533, 2.036, 8.444], [6.645, 4.736, 16.442], [8.243, 2.182, 8.654], [1.607, 5.232, 10.494], [2.145, 10.183, 7.466], [6.48, 2.259, 6.674], [2.73, 0.241, 10.715], [10.131, 0.107, 7.895], [10.202, 5.732, 6.969], [8.926, 1.62, 13.87], [7.892, 6.78, 6.257], [8.597, 5.654, 7.201], [3.987, 2.076, 7.484], [8.492, 9.428, 6.018], [9.093, 6.836, 11.188], [1.276, 6.067, 15.606], [3.796, 6.637, 9.878], [9.475, 4.397, 10.111], [5.31, 1.259, 7.115], [0.48, 10.253, 5.46], [3.421, 1.585, 10.005], [3.064, 2.584, 8.682], [1.262, 0.01, 9.99], [4.551, 7.603, 12.243], [2.675, 5.5, 9.317], [4.295, 7.945, 10.718], [8.349, 6.174, 12.605], [0.147, 8.082, 21.692], [1.94, 0.419, 19.822], [1.97, 9.396, 23.756], [7.157, 8.136, 17.147], [7.31, 9.661, 20.108], [3.766, 8.791, 18.031], [8.968, 9.396, 23.754], [3.705, 9.469, 20.109], [1.989, 6.957, 21.462], [3.72, 9.07, 25.568], [1.851, 5.573, 20.039], [7.345, 8.14, 21.593], [0.333, 0.25, 21.907], [1.965, 1.424, 23.554], [2.766, 9.167, 16.361], [0.142, 5.557, 21.963], [3.71, 5.56, 21.862], [5.469, 4.144, 23.754], [3.655, 2.86, 21.533], [8.97, 4.148, 23.758], [5.57, 7.034, 21.507], [5.593, 8.415, 19.842], [3.718, 1.377, 25.508], [0.218, 6.629, 25.519], [3.72, 0.009, 24.038], [9.218, 5.736, 19.74], [7.219, 6.628, 25.514], [1.97, 4.148, 23.753], [7.126, 0.302, 21.768], [5.394, 3.132, 19.681], [1.911, 8.391, 19.961], [5.392, 1.776, 21.348], [0.222, 3.818, 25.567], [3.778, 8.078, 21.602], [5.469, 7.924, 25.144], [0.218, 0.011, 24.039], [8.971, 6.934, 21.421], [7.218, 3.818, 25.569], [1.75, 3.075, 19.759], [0.218, 9.072, 25.567], [8.967, 1.424, 23.557], [5.166, 0.486, 19.767], [3.722, 4.448, 20.042], [0.855, 10.085, 14.931], [5.439, 5.783, 19.984], [8.939, 1.785, 21.424], [0.238, 9.532, 20.281], [8.968, 7.924, 25.145], [8.97, 6.675, 23.56], [3.72, 6.628, 25.516], [5.468, 2.672, 25.144], [5.466, 1.423, 23.558], [0.218, 1.378, 25.51], [0.21, 4.303, 20.38], [7.217, 9.069, 25.568], [3.656, 0.278, 21.856], [5.467, 6.671, 23.561], [9.117, 3.134, 19.829], [8.969, 2.673, 25.143], [1.968, 7.925, 25.148], [7.176, 2.793, 21.552], [7.301, 5.594, 21.848], [0.219, 5.263, 24.045], [5.47, 9.394, 23.752], [3.72, 5.262, 24.043], [7.22, 1.377, 25.515], [1.981, 1.697, 21.468], [7.22, 5.26, 24.042], [1.968, 6.675, 23.563], [1.969, 2.673, 25.14], [7.22, 0.011, 24.041], [3.719, 3.819, 25.568], [0.622, 0.759, 13.154], [3.372, 2.518, 17.61], [9.718, 3.366, 14.957], [0.984, 9.996, 17.439], [0.774, 2.893, 13.336], [3.976, 6.687, 14.126], [7.705, 8.895, 11.765], [0.226, 2.823, 21.801], [10.45, 6.71, 16.259], [5.194, 6.96, 18.004], [4.972, 0.062, 14.334], [3.62, 4.209, 16.431], [6.387, 3.27, 13.061], [10.407, 1.63, 16.394], [8.896, 6.865, 17.742], [2.623, 6.921, 16.072], [5.799, 3.346, 16.622], [1.531, 1.728, 18.03], [3.777, 5.281, 18.19], [7.111, 5.405, 17.912], [1.343, 4.47, 16.029], [6.855, 0.208, 12.592], [0.903, 4.745, 12.438], [3.939, 8.762, 14.753], [9.108, 0.341, 20.028], [7.226, 4.345, 20.004], [9.026, 8.353, 19.587], [7.161, 0.02, 18.205], [9.029, 9.752, 16.386], [5.283, 1.414, 17.626]]}, "structure_after_r2SCAN": {"cell_angstrom": [10.5, 10.5, 31.0], "elements": "Si O O O O Si Si O O O Si O Si O O Si Si O Si Si O O O O O O O Si O O Si O O O O O O O Si O Si Si O O Si O Si O O O O Si O O O O Si O O O Si O O Si O O Si O O Si Si Si O O O O Hf O O Hf Hf O O O O O Hf O O O O O Hf O O O Hf O O O O O O Hf O O Hf Hf Hf O O O O O Hf O O Hf Hf Hf O O Hf O O Hf O O O O Hf Hf O O Hf O Hf O Hf Hf O Hf Hf O Lu O Eu O O Eu Lu O O Eu Lu Lu O O Eu O O Eu O O O O Lu O O Lu O O O Eu", "tags": "111110100100100011010101010011010011110010011010100100100001111001011011112111211211121112121122212211112122121221111112222221212122112222122222111111111111111111111111111111", "positions_angstrom": [[7.316, 9.83, 16.507], [5.395, 5.941, 15.684], [3.527, 9.36, 10.366], [9.25, 10.295, 11.997], [9.555, 5.164, 13.07], [1.683, 9.349, 6.154], [9.512, 6.121, 9.778], [3.358, 4.165, 8.749], [4.925, 0.256, 5.911], [8.096, 7.628, 13.332], [9.61, 0.079, 6.338], [5.833, 0.377, 8.378], [4.643, 3.433, 13.031], [0.012, 7.313, 9.03], [5.95, 8.423, 5.582], [5.747, 9.278, 8.648], [8.362, 3.164, 9.989], [3.822, 4.4, 14.026], [7.364, 8.308, 6.426], [6.284, 4.366, 11.599], [2.105, 6.207, 7.997], [1.638, 6.218, 13.875], [8.967, 1.576, 6.16], [7.94, 4.738, 15.375], [4.511, 8.769, 7.703], [5.832, 8.599, 10.128], [7.072, 8.589, 8.009], [4.584, 9.181, 6.108], [8.562, 2.186, 11.25], [4.207, 1.94, 13.129], [1.116, 0.447, 8.459], [4.638, 4.347, 11.584], [8.209, 4.13, 6.85], [3.106, 8.949, 5.431], [7.058, 5.727, 11.982], [3.558, 0.63, 15.782], [6.886, 3.82, 10.205], [6.322, 0.118, 15.502], [8.014, 2.541, 7.082], [8.266, 6.064, 8.75], [10.342, 10.575, 16.142], [0.682, 6.831, 7.625], [0.907, 7.991, 6.547], [2.406, 0.256, 12.279], [8.235, 1.063, 12.412], [1.533, 2.036, 8.444], [6.582, 4.879, 16.209], [8.243, 2.182, 8.654], [1.605, 5.236, 10.488], [2.145, 10.183, 7.466], [6.48, 2.259, 6.674], [2.727, 0.239, 10.726], [10.131, 0.107, 7.895], [10.202, 5.732, 6.969], [8.888, 1.606, 13.772], [7.892, 6.78, 6.257], [8.597, 5.654, 7.201], [3.987, 2.076, 7.484], [8.492, 9.428, 6.018], [9.137, 6.906, 11.149], [1.277, 6.235, 15.526], [3.774, 6.662, 9.888], [9.508, 4.413, 10.055], [5.31, 1.259, 7.115], [0.48, 10.253, 5.46], [3.401, 1.6, 10.028], [3.064, 2.584, 8.682], [1.261, 0.01, 9.991], [4.722, 7.722, 12.192], [2.675, 5.5, 9.317], [4.323, 7.973, 10.679], [8.484, 6.261, 12.594], [0.15, 8.366, 21.375], [1.971, 0.691, 19.59], [1.995, 9.701, 23.488], [6.978, 8.268, 16.806], [7.293, 9.93, 19.868], [3.752, 9.271, 17.766], [8.994, 9.701, 23.487], [3.72, 9.76, 19.906], [1.998, 7.245, 21.209], [3.746, 9.375, 25.301], [1.881, 5.841, 19.823], [7.338, 8.417, 21.314], [0.342, 0.537, 21.611], [1.991, 1.728, 23.287], [2.648, 9.432, 16.108], [0.155, 5.864, 21.709], [3.739, 5.842, 21.627], [5.494, 4.449, 23.487], [3.675, 3.118, 21.291], [8.995, 4.453, 23.49], [5.572, 7.296, 21.244], [5.565, 8.662, 19.593], [3.744, 1.682, 25.241], [0.244, 6.934, 25.251], [3.746, 0.314, 23.77], [9.187, 5.985, 19.516], [7.245, 6.933, 25.246], [1.996, 4.453, 23.485], [7.166, 0.58, 21.535], [5.411, 3.382, 19.467], [1.956, 8.664, 19.718], [5.437, 2.052, 21.114], [0.247, 4.123, 25.3], [3.79, 8.346, 21.364], [5.494, 8.228, 24.877], [0.244, 0.316, 23.771], [8.972, 7.221, 21.165], [7.243, 4.123, 25.302], [1.757, 3.362, 19.56], [0.244, 9.376, 25.3], [8.992, 1.729, 23.29], [5.289, 0.707, 19.588], [3.74, 4.679, 19.86], [0.849, 10.16, 14.903], [5.412, 6.034, 19.73], [8.975, 2.04, 21.164], [0.247, 9.796, 19.968], [8.994, 8.229, 24.877], [8.996, 6.98, 23.293], [3.746, 6.933, 25.249], [5.494, 2.977, 24.876], [5.492, 1.728, 23.29], [0.244, 1.683, 25.243], [0.22, 4.583, 20.171], [7.243, 9.374, 25.301], [3.672, 0.561, 21.602], [5.492, 6.976, 23.293], [9.153, 3.396, 19.569], [8.995, 2.978, 24.876], [1.994, 8.23, 24.88], [7.224, 3.06, 21.293], [7.303, 5.878, 21.583], [0.245, 5.568, 23.778], [5.496, 9.699, 23.484], [3.746, 5.566, 23.775], [7.245, 1.682, 25.247], [1.99, 1.975, 21.225], [7.245, 5.565, 23.775], [1.993, 6.98, 23.296], [1.995, 2.978, 24.872], [7.246, 0.316, 23.773], [3.744, 4.124, 25.3], [0.564, 0.753, 13.073], [3.352, 2.647, 17.396], [9.633, 3.439, 14.819], [0.807, 10.126, 17.41], [0.775, 2.866, 13.243], [3.96, 6.78, 14.024], [7.651, 8.891, 11.806], [0.234, 3.117, 21.57], [10.405, 6.89, 16.029], [5.031, 7.213, 17.736], [4.779, 0.186, 14.03], [3.59, 4.285, 16.234], [6.343, 3.444, 12.963], [10.259, 1.711, 16.23], [8.811, 7.096, 17.496], [2.586, 7.126, 16.038], [5.748, 3.476, 16.348], [1.425, 2.004, 17.842], [3.754, 5.383, 17.947], [7.048, 5.539, 17.659], [1.34, 4.628, 15.945], [6.803, 0.251, 12.446], [1.067, 4.738, 12.453], [3.804, 8.905, 14.577], [9.095, 0.601, 19.762], [7.218, 4.594, 19.771], [8.999, 8.618, 19.327], [7.151, 0.139, 17.903], [8.917, 9.813, 16.101], [5.239, 1.504, 17.36]]}, "run_times": ["melt and quench of 2 cells with the learned potential PET-MAD, 64 runs (174 atoms): 2,977 to 5,186 s each on 4 vCPUs (AMD EPYC, Intel Xeon).", "r²SCAN relaxation in VASP, 128 runs (174 atoms): 2,202 to 7,858 s each on 16 vCPUs (AMD EPYC, Intel Xeon).", "HSE06 single point in VASP, 4 runs (174 atoms): 1,638 to 2,605 s each on 16 vCPUs (AMD EPYC, Intel Xeon)."]}